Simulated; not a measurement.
{"formula": "Ba2In2O5", "space_group": "Ima2", "property": "surface energy and band edges", "of": {"face": "(1 1 0)", "terminations": ["half a plane of In, with BaO at 0.51 Å beneath it as cut", "half a plane of In, with BaO at 0.51 Å beneath it as cut"]}, "method": {"name": "r²SCAN on a slab, with HSE06 for the band edges that are marked so", "program": "dft", "known_error": "In our tests on ten faces, ionisation energies were on average 0.4 eV off in HSE06 and 0.8 in r²SCAN, and up to 1.1 and 1.7 too low (MgO), and seven faces' affinities 0.3 and 0.4 eV off on average, and up to 0.9 and 1.2; the surface energy is untested."}, "notes": ["The cut leaves half of one plane on each side, and a face that ends in a whole plane can have very different values.", "The cut breaks 15.0 Ba–O (2.69 to 2.86 Å) and 5.6 In–O (2.14 to 2.32 Å) bonds per nm², for the two new faces together.", "The slab's two sides end in the same planes, but their atoms may lie differently, so its energy and stress are their means, and any pair of numbers has one for each.", "The slab is bare and stoichiometric. A learned potential (PET-OMat) chose its cut and starting positions, from which r²SCAN relaxed it, with its middle held. A reconstruction may have been missed.", "The remaining notes are on the crystal's structure and ground state.", "The gap of an oxide of Zn, Cd, In or tetravalent Sn in r²SCAN is often half the real one."], "caution": "Some of these results are doubtful; see the notes after them.", "structure": {"cell": {"a": 16.709, "b": 6.135, "c": 5.983}, "sites": [["Ba", "8c", 0.1089, 0.0152, 0], ["In", "4a", 0, 0, 0.4952], ["In", "4b", 0.25, 0.5632, 0.0263], ["O", "4b", 0.25, 0.6332, 0.3686], ["O", "8c", 0.008, 0.7459, 0.2488], ["O", "8c", 0.1371, 0.0537, 0.4741]], "relaxed_in": "r²SCAN", "starting_structure": "a calculated one from the Materials Project", "slab": {"atoms": 108, "thickness_A": 17.3, "surface_cell": {"a": 9.39, "b": 11.97, "gamma": 108.6}}}, "values": {"mean_surface_energy_J_per_m2": 0.97, "ionisation_energy_eV": [3.9, 3.88], "electron_affinity_eV": [2.5, 2.47], "ionisation_energy_hse06_eV": [4.36, 4.32], "electron_affinity_hse06_eV": [2.17, 2.14], "mean_tensile_surface_stress_averaged_over_directions_N_per_m": 0.3, "outer_atoms_move_out_from_slab_middle_A": [{"In": -0.59}, {"In": -0.58}]}, "ground_state": {"method": "r²SCAN", "program": "dft", "energy_above_hull_meV_per_atom": 1, "magnetic_order": "none"}, "notes_on_the_results": {"notes": ["Relaxing moves In atoms by up to 1.0 Å, so the values are of a face that has rearranged, and may no longer end as it was cut.", "The surface stress isn't converged with thickness: a thinner slab gives 0.0 N/m.", "The remaining notes are on the crystal's structure and ground state.", "Learned potentials relaxed some other structures of this formula and put them higher, and DFT didn't calculate them, so one may still be lower."]}, "run_times": {"this_property": ["The learned potential PET-OMat, screening and relaxations of candidate slabs, 4 runs (at most 128 atoms): from 70 s (1 face) to 6.7 min (12 faces) on 16 vCPUs (AMD EPYC), summing to 12 min.", "r²SCAN single point, 23 runs: from 18 s (36 atoms, 40 k-points) to 11 min (90 atoms, 42 k-points, cell with vacuum) on 16 vCPUs, summing to 64 min.", "r²SCAN single point, 4 runs (18 atoms): from 12 s (48 k-points) to 33 s (108 k-points) on 4 vCPUs (AMD EPYC), summing to 83 s.", "r²SCAN single point, 2 runs (108 atoms, cell with vacuum): 8.3 min (30 k-points) and 12 min (36 k-points) on 32 vCPUs (AMD EPYC).", "r²SCAN relaxation in a fixed cell, 4 runs (cell with vacuum): from 3.2 min (54 atoms, 4 k-points, 11 steps) to 24 min (90 atoms, 9 k-points, 8 steps) on 16 vCPUs (AMD EPYC), summing to 43 min.", "r²SCAN single point with band energies, 2 runs (cell with vacuum): 8.6 min (108 atoms, 6 k-points, bands at 14 k-points) and 12 min (90 atoms, 12 k-points, bands at 17 k-points) on 16 vCPUs (AMD EPYC).", "r²SCAN single point with band energies, 2 runs (18 atoms, bands at 1 k-point): 10 s (32 k-points) and 13 s (64 k-points) on 4 vCPUs (AMD EPYC).", "HSE06 single point, 2 runs: 3.2 min (18 atoms, 64 k-points) and 31 min (54 atoms, 4 k-points, cell with vacuum) on 16 vCPUs.", "HSE06 single point (72 atoms, 4 k-points, cell with vacuum): 26 min on 32 vCPUs (AMD EPYC).", "Together these used 71 vCPU-hours.", "These runs were for 6 cuts of its faces together."]}}